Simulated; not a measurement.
{"step": "CHCHCCCH* → CHCHC* + CHC*", "face": "NiSi(111)", "about": "Part of a network of reactions for the thermal atomic layer deposition of NiSi on itself. The slab was cut from the crystal at rev-vdW-DF2's lattice (a = 5.156, b = 3.364, c = 5.600 Å), and is 8.2 Å thick, with its lowest 57% of atoms held and Ni and Si outermost. In rev-vdW-DF2 it had the lowest surface energy, by only 1 to 3%, of 39 endings of 9 low-index faces that aren't polar, each in its smallest cell, at chemical potentials midway between those of the film's equilibria with its two neighbouring solids. In rev-vdW-DF2's tests of this slab with Cl, CO and an adatom, a finer k-mesh than the energies' moved an energy of adsorption by up to 0.01 eV (0.8%), a wider cell (where the site was the same) by 0.009 eV (0.7%), and more held layers by 0.03 eV (2.3%), where the percentages are of those energies' mean size.", "method": "Plane-wave PAW DFT in our DFT code. rev-vdW-DF2 made the structures and vibrations, from starts that learned potentials proposed, and r²SCAN+rVV10, optB88-vdW and RPBE are single points on those structures. optB88-vdW is close kin to rev-vdW-DF2, so their agreement shows little, and RPBE has no dispersion, so it binds large fragments too weakly. A star marks what is adsorbed. Each fragment is alone in its cell on a clean face, where a film that grows is crowded and rough. Energies are electronic, with no zero-point energy unless they say so. The slab is Ni42Si48, with its lowest 51 atoms held, in a cell of 1.16 nm² by 25 Å, with a dipole correction. Its k-mesh is 2×2 shifted for structures and 3×3 shifted for energies, which are extrapolated from a Gaussian smearing of 0.2 eV. Each energy had a search for lower electronic states. rev-vdW-DF2's also tested for a magnet, and the other methods have spin only where it found one. Wavenumbers are with the slab held still, so by the reduced mass the stretch of a bond to one of its atoms is too low, by up to about half where that atom is much the lighter. Reactants and products are each at their lowest found, and apart, from runs that aren't among those timed here. Atoms count as bonded within 1.22 times the sum of their covalent radii plus 0.1 Å, and hollows of different stacking aren't told apart.", "search": "The learned potential PET-MAD began 18 scans and 40 guesses with the bonds half made, and refined the lowest, which it also tried at 24 other places. Another learned potential climbed from 32 copies of the lowest tops. DFT tried 2 of the lowest paths, and a lower one may exist. Moves between sites and conformers are taken to be faster than the step. One calculator jumped between all these structures, which is the likely cause of any warning on its trajectory's energy.", "known_errors": ["Against 15 barriers of small molecules on Ru, Rh, Ir and NiAl, derived from measurements (three are those of functionals that match molecular beams, one of them RPBE), the mean absolute error was 0.41 eV (46% of the mean size) in rev-vdW-DF2, 0.50 (55%) in r²SCAN+rVV10, 0.35 (39%) in optB88-vdW and 0.16 (18%) in RPBE. On average rev-vdW-DF2 put the 7 from the gas 0.56 eV (77%) too low, the 5 splittings on the surface 0.29 eV (31%) too low and the 3 recombinations 0.28 eV (22%) too high. In rev-vdW-DF2, 29 differences between them of over 0.2 eV (0.87 on average) were 58% off, and 86% had the right sign. So rev-vdW-DF2 missed our pass mark (0.2 eV and 25%, with differences under 50% off and 85% right in sign). RPBE met it. Trends between faces are barely tested. No measured case had a halogen, a precursor or a large ligand, or was on Mo or a silicide.", "A random 162 steps were searched again on PET-MAD alone, about three times as hard and from another seed. In rev-vdW-DF2 its top was over 0.1 eV lower (about 14% of a typical barrier) in 24, and that much higher in 11. Only 10 of the lower ones were converged saddles that lead to the products, and those were at most 0.5 eV lower.", "As a test of the program alone, VASP made r²SCAN+rVV10 single points on the same structures for 1099 steps of smaller fragments without spin. Its barriers differed from our DFT code's by a mean 0.004 eV (0.6% of their mean size), and by at most 0.03."], "outcome": "In DFT a rough band between a minimum of the reactants and one of the products showed no saddle above both, so the top is the highest minimum on it.", "top_above_the_reactants_eV": {"rev-vdW-DF2": 1.77, "r²SCAN+rVV10": 1.69, "optB88-vdW": 1.71, "RPBE": 1.82, "range": "0.13 eV, 7% of their mean size (0.08 eV without RPBE)"}, "reaction_energy_eV": {"rev-vdW-DF2": 0.48, "r²SCAN+rVV10": 0.39, "optB88-vdW": 0.47, "RPBE": 0.55, "range": "0.16 eV, 34% of their mean size (0.09 eV without RPBE)", "signs": "agree"}, "rates": {"about": "By transition-state theory, at kT/h over the highest in free energy of the top and the two sides, with no tunnelling, diffusion or count of equivalent paths. Where two fragments meet, a constant is per site, and is to be multiplied by both coverages. The adsorbate's atoms vibrate harmonically on a rigid slab, with imaginary modes and those under 50 cm⁻¹ raised to that, which understates the entropy of what is loosely bound.", "°C": [200, 300, 400], "forward": {"rev-vdW-DF2_zero_point_change_to_the_top_eV": -0.05, "rev-vdW-DF2_prefactor_over_the_top_at_300_°C_per_s": "4.4e+13", "log10_rate_constant_per_s": {"rev-vdW-DF2": [-4.8, -1.4, 0.9], "r²SCAN+rVV10": [-4.0, -0.8, 1.5], "optB88-vdW": [-4.1, -0.9, 1.4], "RPBE": [-5.4, -1.9, 0.5], "range": [1.4, 1.1, 1.0], "range_without_RPBE": [0.8, 0.6, 0.6]}}, "backward": {"rev-vdW-DF2_zero_point_change_to_the_top_eV": -0.03, "rev-vdW-DF2_prefactor_over_the_top_at_300_°C_per_s": "4.0e+13", "log10_rate_constant_per_s": {"rev-vdW-DF2": [0.1, 2.6, 4.3], "r²SCAN+rVV10": [-0.1, 2.4, 4.2], "optB88-vdW": [0.6, 3.0, 4.7], "RPBE": [0.2, 2.7, 4.4], "range": [0.7, 0.6, 0.5], "range_without_RPBE": [0.7, 0.6, 0.5]}}}, "in_rev-vdW-DF2": {"apart": {"CHCHCCCH*": "C to 1 Ni and 1 Si (×2); C to 2 Si; C to 1 Si", "CHC*": "C to 1 Ni and 2 Si; C to 1 Ni and 1 Si", "CHCHC*": "C to 1 Ni and 2 Si; C to 1 Si"}, "along_the_path": {"before": {"eV_against_the_top_on_the_structures_mesh": -1.74, "parting_C3–C4_Å": 1.51, "bonded": "C to 1 Ni and 1 Si (×2); C to 2 Si; C to 1 Si"}, "top": {"eV_against_the_top_on_the_structures_mesh": 0.0, "parting_C3–C4_Å": 2.85, "bonded": "C to 1 Ni and 1 Si; C to 1 Ni and 2 Si (×2); C to 1 Si"}, "after": {"eV_against_the_top_on_the_structures_mesh": 0.0, "parting_C3–C4_Å": 2.85, "bonded": "C to 1 Ni and 1 Si; C to 1 Ni and 2 Si (×2); C to 1 Si"}}, "at_the_top": {"bonds_to_the_slab_Å": {"C1–Si(s)": [1.88], "C1–Ni(s)": [2.12], "C3–Si(s)": [1.85, 2.42], "C3–Ni(s)": [1.99], "C4–Si(s)": [1.82, 1.85], "C4–Ni(s)": [2.34], "C7–Si(s)": [1.85]}, "own_bonds_Å": {"C1–H2": 1.09, "C1–C3": 1.37, "C4–C5": 1.47, "C5–H6": 1.1, "C5–C7": 1.35, "C7–H8": 1.09}, "bader_charge_e": -3.73, "bader_charges_e": {"C1": -0.73, "H2": 0.09, "C3": -0.93, "C4": -1.5, "C5": -0.02, "H6": 0.05, "C7": -0.73, "H8": 0.04}, "work_function_eV": {"clean": 4.92, "with_it": 4.44}, "d_band_centre_of_the_bonded_atoms_when_clean_eV": -2.05, "largest_move_of_a_slab_atom_Å": 0.45, "wavenumbers_cm-1": "135 169 217 288 318 325 370 466 504 546 622 697 705 798 911 980 1017 1107 1266 1303 1499 2996 3067 3073", "structure_Å": "C1 0.00 0.00 1.35; H2 -0.17 0.59 2.25; C3 1.17 -0.40 0.74; C4 3.74 0.84 0.61; C5 4.34 1.39 1.83; H6 3.83 1.14 2.77; C7 5.45 2.16 1.78; H8 5.91 2.57 2.69; Ni(s) 0.40 0.94 -0.51; Si(s) -1.12 -0.78 0.05; Si(s) 1.46 -1.81 -0.41; Ni(s) 4.57 1.47 -1.50; Si(s) 2.46 1.77 -0.30; Si(s) 4.47 -0.59 -0.30; Si(s) 5.99 2.46 0.04"}}, "notes": ["Another path has a saddle in rev-vdW-DF2, at +0.63 eV from this top."], "run_times": ["a search for a fragment's poses with the learned potential PET-MAD (98 atoms): 1,021 s on 16 vCPUs (AMD EPYC).", "a search for a step's saddles with the learned potential PET-MAD (98 atoms): 1,667 s on 16 vCPUs (AMD EPYC).", "rev-vdW-DF2 search for a saddle and its ends in our DFT code, with the learned potential PET-MAD choosing the steps (98 atoms): 1,849 s on 16 vCPUs (AMD EPYC).", "rev-vdW-DF2 relaxation of a slab in our DFT code (90 atoms): 40 s on 16 vCPUs (AMD EPYC).", "rev-vdW-DF2 single point on a slab in our DFT code, with a search for lower electronic states, 3 runs (90 to 98 atoms): 27 to 413 s each on 16 vCPUs (AMD EPYC).", "r²SCAN+rVV10 single point on a slab in our DFT code, with a search for lower electronic states, 2 runs (90 to 98 atoms): 126 to 216 s each on 16 vCPUs (AMD EPYC).", "optB88-vdW single point on a slab in our DFT code, with a search for lower electronic states, 2 runs (90 to 98 atoms): 44 to 60 s each on 16 vCPUs (AMD EPYC).", "RPBE single point on a slab in our DFT code, with a search for lower electronic states, 2 runs (90 to 98 atoms): 29 to 76 s each on 16 vCPUs (AMD EPYC).", "searches for saddles and their ends with a learned potential, and not DFT (98 atoms): 27 s on one shared H100.", "rev-vdW-DF2 force constants of an adsorbate by finite differences in our DFT code, 2 runs (98 atoms): 517 to 637 s each on 16 vCPUs (AMD EPYC, Intel Xeon)."]}